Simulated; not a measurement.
{"property": "adsorption energy", "adsorbate": "PEt3", "adsorbate_name": "triethylphosphine", "adsorbate_formula": "C6H15P", "surface": "α-cristobalite SiO₂(101) with 4.9 single silanols per nm²", "series": ["Adsorption of compounds of P on α-cristobalite SiO₂(101) with 4.9 single silanols per nm², changing the ligands", "Adsorption of the compounds MEt3 on α-cristobalite SiO₂(101) with 4.9 single silanols per nm², changing the central atom M", "Adsorption of PEt3 on the metals, nitrides and oxides that meet in selective deposition, changing the surface"], "definition": "The energy of the slab with one adsorbate, less those of the relaxed clean slab and the free adsorbate, so that a negative one means binding. It has no zero-point, thermal or spin–orbit term.", "method": "Plane-wave PAW DFT, with a dipole correction and Gaussian smearing of 0.01 eV, extrapolated to none. r²SCAN+rVV10 relaxed the slabs at a cutoff of 570 eV with the Γ point. rev-vdW-DF2, RPBE-D3, HSE06-D3 and ωB97M-V are self-consistent single points on those structures, at 510 eV (570 for ωB97M-V). D3 is the dftd3 library's, with zero damping for RPBE and Becke–Johnson damping for HSE06. The free adsorbate is in a box, at Γ, relaxed from a conformer that the learned potential OrbMol chose. The DFT code's cutoffs are the middle of a smooth edge, and its single points have its search for lower electronic states. The slab's runs have no spin, and that with the adsorbate was tested for a magnetic state.", "slab": "The slab was cut from the bulk crystal, with two sheets of tetrahedra. Its lowest layers are held at the bulk's places, and their cut bonds are capped with H. Its top was annealed with the learned potential PET-MAD-S 1.6, and r²SCAN+rVV10 then chose among several forms. Its cell has 64 O, 32 Si and 16 H, and one adsorbate on one side, which is 0.61 per nm².", "search": "The learned potential PET-MAD with D3 and another learned potential proposed poses from 240 starts and 48 further moves. DFT took a few steps in 10 trials, and went on to relax 4. The search was for the whole molecule, and didn't look for its reactions, whose products may lie much lower. Starts were put in contact, so a barrier may lie between the gas and a structure here.", "known_errors": "Against 14 measured energies of small molecules on hydroxylated silica, r²SCAN+rVV10 failed our check. It missed them by 0.51 eV on average (95% of their mean), mostly binding too strongly, and changes between like cases by 0.30 eV (326%). The other methods' errors in the energies were 83% in rev-vdW-DF2, 78% in RPBE-D3, 101% in HSE06-D3 and 93% in ωB97M-V. All but one of those cases set a powder against the best site of a small patch of glass, which has deep hollows and strained Si. They leave out additions across a Si–O bond, by a rule made after the first results. On quartz, the one crystal, r²SCAN+rVV10's error was 5%. None of those adsorbates had P. In 76 adsorptions of molecules on silicon and, less often, its oxide and nitride, mostly weak ones, the mean differences from our values corrected to CCSD(T) were 8% (0.05 eV) for r²SCAN+rVV10, 10% for rev-vdW-DF2, 12% for ωB97M-V, 15% for RPBE-D3 and 17% for HSE06-D3. In 70 random cases, two searches that were at least as thorough as this one differed by over 0.05 eV in five (by up to 1.2 eV, or about 50%), and in a sixth only one of them found a minimum with the molecule whole. So a lower structure is missed in a few per cent or more. In 25 cases, 1.3 to 2 times the area moved the energy by 0.02 eV on average (1%), and 0.19 at most. In 27 cases on nine crystalline faces, a slab half as thick again moved it by 0.01 eV on average (1%) and 0.08 at most, but on rutile TiO₂(110) the thickness moved it by up to 0.3 eV (12%).", "adsorption_energy_eV": {"r²SCAN+rVV10": -0.86, "rev-vdW-DF2": -0.81, "RPBE-D3": -0.8, "HSE06-D3": -0.96, "ωB97M-V": -0.83}, "agreement": "The 5 functionals agree on the sign. They span 0.16 eV, or 19% of r²SCAN+rVV10's value.", "log10_of_the_desorption_rate_per_s": {"about": "Only an estimate, which takes the binding energy for the barrier. Its prefactor of 1e16 per second is assumed, and could be off by two or three powers of ten. Each 0.1 eV of error in the energy is about another, and r²SCAN+rVV10 mostly binds too strongly, so the true rate is probably higher, and may lie outside the range. A reaction may come first.", "150 °C": {"r²SCAN+rVV10": 6, "range_over_the_functionals": [5, 6]}, "300 °C": {"r²SCAN+rVV10": 8, "range_over_the_functionals": [8, 9]}}, "in_r²SCAN+rVV10": {"geometry": {"about": "A bond here is a distance within 0.4 Å of the sum of two covalent radii, or 0.3 Å with H.", "binding": "No atom of it is within bonding distance of the surface, and it has no ordinary hydrogen bond.", "pair_that_comes_nearest_to_a_bond_ang": {"adsorbate P to surface H": 2.15}, "height_of_its_lowest_C_over_the_outermost_O_ang": 1.24, "its_most_changed_bonds_free_and_adsorbed_ang": {"P–C": [[1.856, 1.839], [1.851, 1.838], [1.852, 1.841]]}, "largest_move_in_the_slab_but_for_H_ang": {"O": 0.31}, "shortest_distance_to_its_periodic_images_ang": 7.37}, "parts_of_the_energy_eV": {"straining_the_slab": 0.17, "straining_the_adsorbate": 0.04, "joining_the_two_in_those_shapes": -1.07}, "rVV10's_term_within_the_whole_eV": -0.35, "bader_charges_e": {"net_on_the_adsorbate's_atoms": 0.12}, "dipole_of_the_free_adsorbate_debye": 1.4, "shift_of_the_vacuum_level_on_adsorption_eV": -0.49, "other_relaxed_structures": [{"binding": "No atom of it is within bonding distance of the surface, and it has no ordinary hydrogen bond.", "energy_from_the_same_zero_eV": -0.83}], "structure": {"about": "In Å, from the slab's nearest atom, with z along the outward normal.", "cell_ang": [[12.857, 0.0, 0.0], [-2.052, 12.692, 0.0], [0.0, 0.0, 32.0]], "adsorbate": ["P -1.06 -1.09 1.52", "C -3.48 0.31 1.61", "C -2.35 -0.21 2.50", "H -4.19 0.89 2.20", "H -3.10 0.95 0.82", "H -4.02 -0.51 1.14", "H -2.73 -0.87 3.28", "H -1.84 0.62 3.00", "C -2.79 -3.37 1.85", "C -1.94 -2.57 0.87", "H -3.64 -2.79 2.21", "H -3.18 -4.27 1.36", "H -2.20 -3.71 2.71", "H -1.16 -3.19 0.42", "H -2.55 -2.22 0.03", "C 1.09 -2.74 2.26", "C 0.03 -1.80 2.83", "H 0.64 -3.63 1.82", "H 1.67 -2.24 1.47", "H 1.78 -3.07 3.03", "H 0.50 -0.95 3.33", "H -0.58 -2.32 3.58"], "nearest_atoms_of_the_slab": ["H 0.00 0.00 0.00", "O -3.77 -0.89 -1.74", "O -0.08 -4.09 -1.74", "H -4.00 -5.98 -0.42", "H -5.16 -3.57 -0.34", "O -1.67 -5.82 -0.41", "O -5.30 -2.61 -0.38", "Si -1.34 -5.09 -1.83", "H -2.25 3.52 -0.43", "O -2.66 -4.23 -2.18", "O -3.17 3.54 -0.74", "Si -5.04 -1.89 -1.82", "O 0.46 0.44 -0.78", "O -2.60 1.45 -2.29", "O -4.90 -5.93 -0.76", "O -1.27 -0.75 -2.52", "O 4.05 -2.89 -0.67", "H 3.11 0.27 -0.12", "Si -2.73 -0.11 -2.70", "H -1.35 -6.73 -0.30", "Si -3.41 2.84 -2.20", "H 4.91 -2.60 -0.34", "Si 0.97 -3.28 -2.68", "O 1.08 -1.73 -2.24", "O -4.83 -3.01 -2.97"]}}, "orbital_levels_from_the_vacuum_eV": {"about": "A thin slab's edges differ from a thick crystal's, and may be those of either face. An empty level within 1.2 eV of the vacuum is left out.", "r²SCAN+rVV10": {"clean_slab_over_the_whole_zone": {"highest_filled": -8.31, "lowest_empty": -1.59}, "free_adsorbate": {"highest_filled": -5.26}, "with_the_adsorbate_on_the_mesh": {"highest_filled": -5.77, "shares_of_those_on_the_adsorbate": [0.76]}}, "HSE06": {"clean_slab_over_the_whole_zone": {"highest_filled": -9.17, "lowest_empty": -1.4}, "free_adsorbate": {"highest_filled": -5.8}, "with_the_adsorbate_on_the_mesh": {"highest_filled": -6.28, "shares_of_those_on_the_adsorbate": [0.77]}}}, "runs_below": "They are those on the slab with its adsorbate, and any that ran out of memory. The references' had like inputs, and are left out with their warnings. The first steps were stopped after six on purpose, which the DFT code can call a failure.", "run_times": ["run in the DFT code that needed more memory, 3 runs: 39 to 136 s each on 8 vCPUs (AMD EPYC, Intel Xeon).", "relaxations with a learned potential, and not DFT (134 atoms): 29 s on one shared H100.", "search for poses with the learned potential PET-MAD-S 1.6.0 and D3 (134 atoms): 1,940 s on 16 vCPUs (AMD EPYC).", "r²SCAN+rVV10 first steps from several poses in the DFT code, 3 runs (134 atoms): 289 to 545 s each on 8 vCPUs (AMD EPYC).", "r²SCAN+rVV10 relaxation, 4 runs (134 atoms): 34 to 464 s each on 8 vCPUs (AMD EPYC, Intel Xeon).", "r²SCAN+rVV10 single point, 2 runs (134 atoms): 114 to 145 s each on 16 vCPUs (AMD EPYC).", "rev-vdW-DF2 and RPBE single points (134 atoms): 74 s on 8 vCPUs (AMD EPYC).", "HSE06 single point (134 atoms): 20 s on one H200.", "ωB97M-V single point (134 atoms): 22 s on one H200."]}